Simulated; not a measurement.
{"formula": "GdFe4Al8", "space_group": "I4/mmm", "property": "surface energy and work function", "of": {"face": "(1 0 1)", "terminations": ["Al, with Fe2Al2 at 0.69 Å beneath it as cut", "Al, with GdFe2Al2 at 1.21 Å beneath it as cut"]}, "method": {"name": "r²SCAN on a slab", "program": "dft", "known_error": "In our r²SCAN tests on four faces of Fe and Ni, work functions were 0.25 to 1.0 eV too low, and Fe's mean surface energy matched measurement; other magnets' are untested."}, "notes": ["The slab was started in the crystal's magnetic order, and no other was tried at the face.", "The surface stress is rough: in our test on one face of a metal, it went from 0.8 to 1.9 N/m with the mesh and the thickness.", "The moments are sizes, for each element's outermost atoms, however deep those lie. Each is within a sphere whose radius is about 0.4 of its atom's shortest bond, so a change in that bond at the face changes the value by that alone.", "The cut breaks 22.7 Al–Al (2.71 to 3.17 Å), 18.2 Fe–Al (2.53 to 2.64 Å), 11.4 Gd–Al (2.99 to 3.17 Å), 4.5 Fe–Fe (2.50 Å) and 4.5 Gd–Fe (3.33 Å) bonds per nm², for the two new faces together.", "The slab's two sides differ, so its energy and stress are their means, and any pair of numbers is in the order of the terminations.", "The slab is bare and stoichiometric. A learned potential (PET-OMat, with Tb for Gd) chose its cut and starting positions, from which r²SCAN relaxed it, with its middle held. A reconstruction may have been missed, and no other thickness was tried.", "The remaining notes are on the crystal's structure and ground state.", "r²SCAN can give a metal moments that are too large, or that the real one lacks, and can choose the wrong order."], "structure": {"cell": {"a": 8.738, "c": 5.001}, "sites": [["Gd", "2a", 0, 0, 0], ["Fe", "8f", 0.25, 0.25, 0.25], ["Al", "8i", 0.3419, 0, 0], ["Al", "8j", 0.2779, 0.5, 0]], "relaxed_in": "r²SCAN", "starting_structure": "a calculated one from the Materials Project", "slab": {"atoms": 39, "thickness_A": 13.0, "surface_cell": {"a": 6.67, "b": 6.67, "gamma": 81.9}}}, "values": {"mean_surface_energy_J_per_m2": 1.81, "work_function_eV": [4.28, 4.03], "mean_tensile_surface_stress_averaged_over_directions_N_per_m": 0.4, "outer_atoms_move_out_from_slab_middle_A": [{"Al": -0.24}, {"Al": -0.12}], "moment_within_spheres_of_topmost_atoms_μB": [{"Fe": 2.55, "Gd": 7.17}, {"Fe": 2.5, "Gd": 7.23}], "their_moment_within_spheres_in_the_crystal_μB": [{"Fe": 2.03, "Gd": 7.19}, {"Fe": 2.03, "Gd": 7.19}]}, "ground_state": {"method": "r²SCAN", "program": "dft", "energy_above_hull_meV_per_atom": 0, "magnetic_order": "ferrimagnetic"}, "notes_on_the_results": {"notes": ["Another cut of this face gives 1.84 J/m², as the mean of its two sides."]}, "run_times": {"this_property": ["The learned potential PET-OMat, first guess at the structure, which DFT may not use (13 atoms): 7 s on 4 vCPUs (Intel Xeon).", "The learned potential PET-OMat, screening and relaxations of candidate slabs, 3 runs (at most 96 atoms): from 55 s (1 face) to 2.8 min (12 faces) on 16 vCPUs (AMD EPYC), summing to 5.1 min.", "r²SCAN relaxation in a fixed cell, 6 runs (spin-polarised, cell with vacuum): from 57 s (26 atoms, 64 k-points, 4 steps) to 2.9 min (39 atoms, 36 k-points, 5 steps) on 16 vCPUs (Intel Xeon), summing to 11 min.", "r²SCAN single point, 10 runs (spin-polarised): from 11 s (13 atoms, 11×11×11 k-mesh) to 4.3 min (39 atoms, 81 k-points, cell with vacuum) on 16 vCPUs, summing to 22 min.", "Together these used 10 vCPU-hours.", "These runs were for 6 cuts of its faces together."]}}